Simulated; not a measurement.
{"film": "CoSi", "face": "CoSi(100)", "precursor": "CoCl2", "co_reactants": ["SiH2I2"], "about": "A calculated cycle of thermal atomic layer deposition (ALD), in growth on one face of the film itself, so it says nothing of nucleation on another material. Its values are calculated, and use a measurement only where they say so. The precursor and the process may never have been tried, and volatility wasn't calculated. * marks an adsorbed species, (g) a gas and (s) a solid. Formulas show which atoms are joined, and no multiple bonds.", "caveat": "In rev-vdW-DF2's tests of this slab with Cl, CO and an adatom, a finer k-mesh than the energies' moved an energy of adsorption by up to 0.008 eV (0.5%), a wider cell (where the site was the same) by 0.005 eV (0.3%), and more held layers by 0.01 eV (0.7%), where the percentages are of those energies' mean size. The clean slab has no moment in rev-vdW-DF2, but r²SCAN+rVV10 has a magnetic state that is 20 meV an atom lower, which isn't used.", "series": ["Thermal ALD on CoSi(100) with SiH2I2, in which the metal's precursor changes", "Thermal ALD on CoSi(100) from CoCl2, in which the co-reactant changes", "Thermal ALD from CoCl2 and SiH2I2, in which the film or its face changes"], "conditions": "CoCl2 at 10 Pa for 2 s, then SiH2I2 at 100 Pa for 10 s, each followed by 5 s in vacuum. Single CoCl2 units are in equilibrium with larger molecules, which are taken to land as such units with no barrier.", "method": {"slab": "The slab was cut from the crystal at rev-vdW-DF2's lattice (a = 4.419 Å), and is 7.5 Å thick, with its lowest 50% of atoms held and Co and Si outermost. In rev-vdW-DF2 it had the lowest surface energy, by only 1 to 3%, of 29 endings of 6 low-index faces that aren't polar, each in its smallest cell, at chemical potentials midway between those of the film's equilibria with its two neighbouring solids.", "dft": "Plane-wave PAW DFT in our DFT code. Each adsorbed fragment and each step was calculated alone on a slab about 11 to 14 Å wide. Learned potentials proposed poses and paths, and rev-vdW-DF2 gave the structures and the adsorbates' harmonic vibrations. r²SCAN+rVV10, optB88-vdW and RPBE are single points on those. optB88-vdW is close kin to rev-vdW-DF2, so their agreement shows little. RPBE has no dispersion, and can leave a molecule unbound on those structures, which acts as a false barrier to its landing, so its kinetics means little for bulky precursors. r²SCAN+rVV10 would make this slab a magnet, so for states with a moment it ran without spin, and rev-vdW-DF2's change with spin was added. ", "network": "The steps were listed by rule: the loss of each ligand, the scissions of small fragments, chosen transfers of H and of ligands, and the ways to volatile products. A step outside that list may be faster. A metal complex or silane that any of our cycles doses is taken only in the pose in which it lands, even where a step makes it on the face. Some have a form that is lower by 0.2 to about 2 eV, so such a step can be far too slow.", "rates": "Harmonic transition-state theory, on the adsorbates' own modes less a saddle's lowest, with those under 50 cm⁻¹ raised to that, and ideal gases with their full entropy. There's no tunnelling, and equivalent paths count once. Diffusion and a molecule's landing in its adsorbed state are assumed to have no barrier. An atom joins or leaves a solid, with no barrier, as a bare adatom. On a flat face a lone one usually lies well above the solid, so the last ligand may leave more easily at a real step or island. A metal atom can also do so with one of the face's O, as at a kink, and in a further run with one halogen. Either can give etching, which may or may not be real. Where DFT's layers of a compound film's own elements, or of Al or Zn, gather into islands, atoms also pass straight between those and the solids, which can speed etching as well as growth, though a step's values are a lone adatom's. Other atoms first have to leave theirs.", "simulation": "Our own mean-field rate equations, with 15 sites a nm² and nothing fitted to measurements, ran from the clean face for up to 100 cycles. Residues can go on building up for thousands, so even a growth that isn't marked as still changing may later fall, or stop. By-products never return, one with a metal, Si or B but no C or H leaves no faster than its vapour pressure in that functional allows (where it isn't also a reactant, and the calculated solids and 100 Pa of O2 can make it up; RPBE's is often many powers of ten above the others', and can give false etching), and the face keeps its structure. In a cycle, residues stay on top and block the face, and a solid that their chemical potentials favour is only noted. The precursor was also run by itself, on the steps that all its cycles on this face share, and once more with its metal's carbides, nitrides, oxides and phosphides free to grow and one atomic layer of the film within reach. Any carbon of its own can also become graphite, with no barrier, in a third such run, and in no other. In those three its own O, and its N except on a nitride, are crowded as its other fragments are. No other solid has a surface of its own, so the model can miss the growth of an oxide that ends a real window. The cycles ended sooner only where they repeated exactly, or were very slow to integrate. Any others are marked as still changing if their deposit varied by over 5% plus 0.005 atoms a nm² in the last 30, unless they swing. A swing's mean can depend on the time steps. The metal and each calculated compound of the film's two elements can grow, with no barrier to nucleation or to mixing, though a bare metal atom reaches a compound only through its pure solid, and one atomic layer of the earlier film can react in each cycle, or in the whole of a reactant's run by itself. Many windows rest on that depth. Si or B that nothing takes up stays adsorbed, so its dose limits itself by assumption. Bare foreign adatoms that are under 1e-20 a site name no solid, unless the face also holds islands of them, or bare carbon chains.", "crowding": "A fragment's binding weakens as in DFT's layers of it, or of one with the same two or more atoms other than H, and steeply beyond the densest, which a small cell can make too sharp for a large ligand. Any other, and NH3, is raised by the layer's spreading pressure times its van der Waals footprint, and if it's volatile by at most its binding. Any attraction in DFT's layers is left out, unless single atoms gather into islands. A gas with a calculated vapour pressure counts as volatile above 1e-4 Pa, a sharp switch that can itself start or stop the growth. Only this cycle's own layers lend their curves, so another cycle on this face may crowd the same fragment differently. A molecule that may lie on top of the layer takes almost no room, so one that evaporates slowly can pile up past a layer. A metal complex's saddle is raised as its reactants are, and any other by the mean of its two sides. There are no hydrogen bonds between unlike species, so NH3 and H2O are hindered too much. In 5678 of our rev-vdW-DF2 calculations of a fragment or a saddle in a layer of another, made after this rule was chosen, the mean rise was 0.52 eV, and 0.80 eV by this rule, whose mean error was 0.50 eV (77% of the rises' mean size). 40% of those layers were of O, CO, Cl or F, and 75% on pure metals. A full layer can jam, since a step's products need their whole size in it, which can give a false lack of growth. Growth can be very sensitive to those sizes: making one residue 7% smaller cut one cycle's a hundredfold, and giving fragments that differ only in H their own sizes, in place of one, moved some onsets by over 200 K, in several functionals alike. The model also assumes that H crowds only H, that bare metal atoms crowd only each other, that a co-reactant's own O, N, halogen, Si, B, Al or Zn species crowd only each other (but for O beside a halide or oxide precursor), and that all the rest crowd each other. In DFT's layers those groups do crowd each other. The assumption stands in for a real layer's defects and for reactions on top of it, so the groups' amounts can add up to more than a real face holds. One further run has a single group."}, "checks_against_measurements": ["This model missed our pass mark against published processes (70% of each outcome right, and temperatures within 50 K, better than guessing their median and 75% in order). So did an earlier version, whose cases guided its changes. It ran at its own doses, on flat faces, and is fitted to no case, but wasn't built blind to any. Growth counted, self-limited or not, at any temperature that the paper tried, unless one foreign solid stayed favoured. The figures are rev-vdW-DF2's. Its new cases are too few for a pass. Of 6 processes that grew the metal, it grew it in 3, but all of those are just old cases with one more dose. In 6 that grew an oxide or a nitride, it grew no metal, but nothing else either. For 7 precursors, its temperatures of decomposition were a mean 219 K from the published ones (42% of the absolute temperature; +162 K with its sign), or 120 K (23%; +40 K) if their carbon can become graphite, against 85 K for guessing their median. Many of the published ones are only upper bounds, and one is disputed. On the old cases, which are no test of the changes, it grew the metal in 19 of the 24 that did (RPBE in 4, and rev-vdW-DF2 in 2 if every adsorbate crowds every other), and wrongly in 3 of the 11 that didn't. It was off by 78 K (16%; +58 K) in 18 lowest reported temperatures of growth, against 47 K for guessing, and by 267 K (50%; +255 K) in 8 of decomposition, or 126 K (24%; +37 K) with graphite, against 86 K. Temperatures outside 50 to 650 °C count as those ends, and without graphite 9 of the 15 precursors didn't decompose below 650 °C. Most of the processes that grew the metal burn the ligands of Ru, Rh or Ir, and none confirms the model's growth from a chloride, or of a silicide or an aluminide.", "Against the tabulated enthalpies of 26 whole reactions of 12 precursors (halides, carbonyls and RuO₄), for each molecule of precursor, the mean absolute error was 1.57 eV (47% of the mean size) in rev-vdW-DF2, 1.59 (47%) in r²SCAN+rVV10, 1.94 (57%) in optB88-vdW and 1.76 (52%) in RPBE. Every one was too far uphill in every method, so the methods' spread doesn't show this error. VASP repeated three of them in all but RPBE, and was a further 0.05 to 0.36 eV uphill (2% to 13% of the error). In rev-vdW-DF2, 93 differences between them of over 0.3 eV (5.1 on average) were 15% off, and 95% had the right sign. So rev-vdW-DF2 missed our pass mark (0.5 eV and 15%). For 3 that burn two precursors' ligands, the mean absolute error was 5.53 eV (8.9% of the mean size) in rev-vdW-DF2, 4.46 (7.1%) in r²SCAN+rVV10, 5.67 (9.1%) in optB88-vdW and 4.88 (7.8%) in RPBE. So rev-vdW-DF2 missed our pass mark (the same).", "Against 15 barriers of small molecules on Ru, Rh, Ir and NiAl, derived from measurements (three are those of functionals that match molecular beams, one of them RPBE), the mean absolute error was 0.41 eV (46% of the mean size) in rev-vdW-DF2, 0.50 (55%) in r²SCAN+rVV10, 0.35 (39%) in optB88-vdW and 0.16 (18%) in RPBE. On average rev-vdW-DF2 put the 7 from the gas 0.56 eV (77%) too low, the 5 splittings on the surface 0.29 eV (31%) too low and the 3 recombinations 0.28 eV (22%) too high. In rev-vdW-DF2, 29 differences between them of over 0.2 eV (0.87 on average) were 58% off, and 86% had the right sign. So rev-vdW-DF2 missed our pass mark (0.2 eV and 25%, with differences under 50% off and 85% right in sign). RPBE met it. Trends between faces are barely tested. No measured case had a halogen, a precursor or a large ligand, or was on Mo or a silicide.", "Against 9 binding energies of H, O and small molecules on Ru, Rh and Ir, derived from measurements, the mean absolute error was 0.33 eV (29% of the mean size) in rev-vdW-DF2, 0.49 (43%) in r²SCAN+rVV10, 0.33 (29%) in optB88-vdW and 0.29 (25%) in RPBE. In rev-vdW-DF2, all of them were too strong. RPBE's error is mostly that of NH₃ and two alkanes, which it binds too weakly or not at all. In rev-vdW-DF2, 7 differences between them of over 0.2 eV (0.61 on average) were 25% off, and 100% had the right sign. So rev-vdW-DF2 missed our pass mark (0.2 eV and 25%, with differences under 50% off and 85% right in sign). Trends between faces are barely tested. No measured case had a halogen, a precursor or a large ligand, or was on Mo or a compound."], "this_network": {"fragments": 44, "steps": {"with a saddle": 57, "with no saddle on their lowest proposed path": 1, "with an estimated top": 2, "dropped, since a fragment of theirs falls apart by itself": 3}, "layers": 8}, "how_steps_are_given": "Each functional's list is the reaction energy and the barrier (electronic, in eV), and log10 of the rate constant per second at 200, 300 and 400 °C. All are for the bare face, and count from reactants that lie apart, so crowding changes them. A rate is the constant times each reactant's coverage, and a landing's is for one site at its dose's pressure. The bonds and the prefactor are rev-vdW-DF2's, and the prefactor goes with the electronic barrier at 300 °C. The lists of fastest steps rank only scissions, chosen transfers and desorption, and not additions or most other reverse steps, which may be faster.", "cycle": {"simulation": "rev-vdW-DF2's at 225 °C", "outcome": "self-limited growth, off the film's composition; a dose converts or removes nearly all of the main solid within reach, so the amounts may depend on that assumed depth", "its last cycle's balance for each Co atom, to two figures, without traces but with side reactions, which an endless supply of gas can make huge": "0.5 [CoCl2]2(g) + 1900 SiH2I2(g) → CoSi2(s) + 0.13 SiClI3(g) + 2.6 SiI4(g) + 0.24 SiHCl3(g) + 0.56 SiCl2(g) + 1900 SiI2(g) + 1900 H2(g) + 0.079 I2(g)", "doubt": "For its gases to leave at 225 °C, the model's crowding has to weaken their binding: SiI2's by at least 1.7 eV and SiI4's by at least 1.7 eV. On a real face they may stay, or react in another way.", "route": "One closed route along that cycle's net flows, for one unit of CoSi2. Others run beside it, so its net reaction needn't be the balance.", "net": {"reaction": "1/2 [CoCl2]2(g) + 6 SiH2I2(g) → CoSi2(s) + 3 SiI4(g) + SiCl2(g) + 6 H2(g)", "electronic energy, and free energy at 200, 300 and 400 °C with each gas at 1 bar, in eV": {"rev-vdW-DF2": [-2.7, -4.08, -4.32, -4.58], "r²SCAN+rVV10": [-1.58, -2.96, -3.2, -3.46], "optB88-vdW": [-2.28, -3.66, -3.9, -4.16], "RPBE": [-1.35, -2.73, -2.98, -3.23]}, "agreement": "The functionals agree on the sign at 300 °C, where they differ by up to 1.34 eV, or 37% of its mean size.", "by_other_methods": {"about": "Enthalpy at 298 K, partly from measurement. The gases and the solid's free atoms are in each method, in Gaussians, with rev-vdW-DF2's vibrations. The atoms condense by their elements' measured enthalpies of sublimation (CRC Handbook, 2000), and a compound forms from its elements in rev-vdW-DF2. It has no spin–orbit coupling, whose lowering of a heavy atom would put deposition further downhill. No rate or simulation uses it. Against the tabulated enthalpies of 12 reductions of gaseous halides and oxides by H₂, the mean absolute error was 0.46 eV (20% of the mean size) in ωB97M-V, 0.55 (23%) in ωB97M(2) and 0.35 (15%) in CCSD(T). So ωB97M-V missed our pass mark (0.5 eV and 15%). On the 26 reactions by which the slabs' methods were checked, the mean absolute error was 0.72 eV (21% of the mean size) in ωB97M-V, 0.85 (25%) in ωB97M(2) and 0.32 (9.4%) in CCSD(T). On the 3 that burn ligands, the mean absolute error was 1.68 eV (2.7% of the mean size) in ωB97M-V, 1.68 (2.7%) in ωB97M(2) and 0.32 (2.1%) in CCSD(T) (on the 1 that gave a value). No scored case had Rh or Ir. The double hybrid ωB97M(2) can break down on Ni and Co complexes: it gives 4.0 eV for Ni(CO)4 → Ni + 4 CO, over twice CCSD(T)'s 1.9. No scored case had Co.", "enthalpy_at_25_°C_eV": {"ωB97M-V": -1.94, "ωB97M(2)": -1.9}}}, "doses": [{"dose": "CoCl2", "sum": "1/2 [CoCl2]2(g) + 2 Si* → CoSi(s) + SiCl2(g)", "steps": [{"step": "[CoCl2]2(g) → 2 CoCl2*", "times": "1/2", "rev-vdW-DF2": [-6.4, 0.0, 3.7, 3.6, 3.3], "r²SCAN+rVV10": [-5.46, 0.0, 3.7, 3.5, 2.7], "optB88-vdW": [-6.22, 0.0, 3.7, 3.6, 3.1], "RPBE": [-4.17, 0.0, 3.1, 1.4, 0.1]}, {"step": "CoCl2* + Si* → CoCl* + SiCl*", "note": "Its top is the highest of several saddles.", "rev-vdW-DF2": [0.44, 0.44, 8.8, 9.7, 10.3], "r²SCAN+rVV10": [0.62, 0.62, 6.9, 8.1, 9.0], "optB88-vdW": [0.41, 0.41, 9.0, 9.9, 10.5], "RPBE": [0.32, 0.32, 10.1, 10.8, 11.3], "bonds_at_the_saddle": "Co–Cl 3.08 Å, Cl–Si 2.11 Å", "log10_prefactor": 13.5}, {"step": "CoCl* → Co* + Cl*", "rev-vdW-DF2": [0.78, 0.8, 4.3, 5.8, 6.8], "r²SCAN+rVV10": [0.9, 0.92, 3.1, 4.7, 5.9], "optB88-vdW": [0.78, 0.79, 4.4, 5.8, 6.9], "RPBE": [0.73, 0.74, 4.9, 6.3, 7.2], "bonds_at_the_saddle": "Co–Cl 3.19 Å", "log10_prefactor": 12.8}, {"step": "SiCl* + Cl* → SiCl2*", "rev-vdW-DF2": [0.06, 0.29, 9.2, 9.8, 10.2], "r²SCAN+rVV10": [-0.01, 0.22, 10.1, 10.5, 10.8], "optB88-vdW": [0.06, 0.28, 9.3, 9.9, 10.2], "RPBE": [0.01, 0.2, 10.2, 10.6, 10.9], "bonds_at_the_saddle": "Cl–Si 3.58 Å", "log10_prefactor": 12.4}, {"step": "SiCl2* → SiCl2(g)", "rev-vdW-DF2": [2.42, 2.42, -7.8, -3.5, -0.5], "r²SCAN+rVV10": [2.89, 2.89, -12.8, -7.6, -4.0], "optB88-vdW": [2.29, 2.29, -6.4, -2.4, 0.5], "RPBE": [1.55, 1.55, 1.5, 4.1, 6.0], "log10_prefactor": 17.8}, {"step": "Co* → Co(s)", "note": "r²SCAN+rVV10's energy is left out, since the adatom's borrowed change with spin wouldn't cancel against the solid's own. That functional's simulation still uses it.", "reaction_energy_eV": {"rev-vdW-DF2": -1.12, "optB88-vdW": -1.08, "RPBE": -0.96}}, {"step": "1/2 Co(s) + Si* → 1/2 CoSi2(s)", "times": "2", "reaction_energy_eV": {"rev-vdW-DF2": -0.59, "r²SCAN+rVV10": -0.55, "optB88-vdW": -0.58, "RPBE": -0.57}}, {"step": "CoSi2(s) → CoSi(s) + Si*", "reaction_energy_eV": {"rev-vdW-DF2": 0.09, "r²SCAN+rVV10": 0.16, "optB88-vdW": 0.17, "RPBE": 0.09}}]}, {"dose": "SiH2I2", "sum": "CoSi(s) + 6 SiH2I2(g) → CoSi2(s) + 3 SiI4(g) + 6 H2(g) + 2 Si*", "steps": [{"step": "SiH2I2(g) → SiH2I2*", "times": "6", "rev-vdW-DF2": [-2.5, 0.0, 4.7, 4.6, 4.6], "r²SCAN+rVV10": [-2.73, 0.0, 4.7, 4.6, 4.6], "optB88-vdW": [-2.39, 0.0, 4.7, 4.6, 4.6], "RPBE": [-1.22, 0.0, 4.7, 4.6, 4.6]}, {"step": "SiH2I2* → SiHI2* + H*, with no saddle by assumption", "times": "6", "note": "Many starts of SiH2I2* fell apart as they relaxed on the learned potential PET-MAD, so the simulation lets it split and rejoin with no saddle, beside any path that has one. DFT didn't test that.", "reaction_energy_eV": {"rev-vdW-DF2": -0.23, "r²SCAN+rVV10": -0.28, "optB88-vdW": -0.1, "RPBE": -0.15}}, {"step": "SiHI2* → SiI2* + H*", "times": "6", "rev-vdW-DF2": [-0.05, 0.02, 13.0, 13.0, 13.1], "r²SCAN+rVV10": [0.01, 0.05, 12.7, 12.8, 12.9], "optB88-vdW": [-0.08, 0.03, 13.0, 13.0, 13.0], "RPBE": [-0.06, 0.03, 12.9, 12.9, 13.0], "bonds_at_the_saddle": "Si–H 2.20 Å", "log10_prefactor": 13.2}, {"step": "SiI2* → SiI* + I*", "times": "3", "rev-vdW-DF2": [0.05, 0.17, 10.7, 11.0, 11.2], "r²SCAN+rVV10": [0.06, 0.26, 9.7, 10.2, 10.5], "optB88-vdW": [0.02, 0.14, 11.0, 11.3, 11.5], "RPBE": [-0.04, 0.17, 10.7, 11.0, 11.2], "bonds_at_the_saddle": "Si–I 3.30 Å", "log10_prefactor": 12.5}, {"step": "SiI* → Si* + I*", "times": "3", "rev-vdW-DF2": [0.16, 0.19, 10.3, 10.7, 10.9], "r²SCAN+rVV10": [0.12, 0.2, 10.2, 10.6, 10.8], "optB88-vdW": [0.15, 0.16, 10.6, 10.9, 11.1], "RPBE": [0.1, 0.16, 10.6, 10.9, 11.1], "bonds_at_the_saddle": "Si–I 4.33 Å", "log10_prefactor": 12.3}, {"step": "SiI2* + I* → SiI3*", "times": "3", "note": "Its lowest proposed path had no saddle. Any further barrier is the height of a pose on that path over the lowest one.", "rev-vdW-DF2": [0.58, 0.58, 6.7, 7.9, 8.7], "r²SCAN+rVV10": [0.69, 0.69, 5.5, 6.9, 7.9], "optB88-vdW": [0.46, 0.46, 8.0, 8.9, 9.6], "RPBE": [0.41, 0.41, 8.3, 9.0, 9.5], "log10_prefactor": 13.0}, {"step": "SiI3* + I* → SiI4*", "times": "3", "note": "In DFT further bonds parted beyond its top.", "rev-vdW-DF2": [0.12, 0.13, 11.3, 11.5, 11.7], "r²SCAN+rVV10": [0.23, 0.27, 9.8, 10.3, 10.6], "optB88-vdW": [0.09, 0.13, 11.2, 11.5, 11.7], "RPBE": [0.55, 0.56, 6.6, 7.7, 8.4], "bonds_at_the_saddle": "Si–I 3.12 Å", "log10_prefactor": 12.6}, {"step": "SiI4* → SiI4(g)", "times": "3", "rev-vdW-DF2": [3.47, 3.47, -19.6, -13.3, -9.0], "r²SCAN+rVV10": [3.54, 3.54, -20.4, -14.0, -9.5], "optB88-vdW": [3.48, 3.48, -19.7, -13.4, -9.0], "RPBE": [1.45, 1.45, 1.9, 4.5, 6.2], "log10_prefactor": 17.2}, {"step": "CoSi(s) + Si* → CoSi2(s)", "reaction_energy_eV": {"rev-vdW-DF2": -0.09, "r²SCAN+rVV10": -0.16, "optB88-vdW": -0.17, "RPBE": -0.09}}, {"step": "2 H* → H2*", "times": "6", "rev-vdW-DF2": [-0.21, 0.22, 11.6, 12.0, 12.3], "r²SCAN+rVV10": [-0.26, 0.16, 12.2, 12.5, 12.7], "optB88-vdW": [-0.2, 0.26, 11.1, 11.6, 11.9], "RPBE": [-0.21, 0.26, 11.1, 11.6, 11.9], "bonds_at_the_saddle": "H–H 1.97 Å", "log10_prefactor": 13.9}, {"step": "H2* → H2(g)", "times": "6", "rev-vdW-DF2": [0.66, 0.66, 8.5, 9.6, 10.3], "r²SCAN+rVV10": [0.83, 0.83, 6.6, 8.0, 9.0], "optB88-vdW": [0.59, 0.59, 9.2, 10.2, 10.8], "RPBE": [0.44, 0.44, 10.8, 11.5, 11.9], "log10_prefactor": 15.3}]}]}, "competing_reactions": {"fastest_steps_of_each_reactant_and_ligand": {"CoCl2*": [{"step": "CoCl2* + Si* → CoCl* + SiCl*", "values": "as above"}, {"step": "CoCl2* → CoCl* + Cl*", "rev-vdW-DF2": [0.47, 0.65, 6.1, 7.3, 8.1], "r²SCAN+rVV10": [0.59, 0.76, 4.9, 6.3, 7.3], "optB88-vdW": [0.45, 0.64, 6.2, 7.4, 8.2], "RPBE": [0.29, 0.5, 7.6, 8.5, 9.2], "bonds_at_the_saddle": "Co–Cl 3.15 Å", "log10_prefactor": 13.0}, {"step": "CoCl2* + SiI3* → CoCl* + SiClI3*", "note": "Its top isn't a converged saddle, but is held where a learned potential's was. In DFT further bonds parted beyond its top.", "rev-vdW-DF2": [0.65, 0.68, 5.8, 7.0, 7.9], "r²SCAN+rVV10": [0.79, 0.79, 4.9, 6.4, 7.4], "optB88-vdW": [0.6, 0.61, 6.5, 7.6, 8.4], "RPBE": [0.61, 0.65, 6.1, 7.3, 8.2], "log10_prefactor": 13.0}, {"step": "CoCl2* → CoCl2(g)", "rev-vdW-DF2": [3.98, 3.98, -23.7, -16.4, -11.4], "r²SCAN+rVV10": [3.44, 3.44, -17.9, -11.7, -7.4], "optB88-vdW": [3.85, 3.85, -22.3, -15.3, -10.5], "RPBE": [2.61, 2.61, -9.1, -4.4, -1.1], "log10_prefactor": 18.5}], "SiH2I2*": [{"step": "SiH2I2* → SiHI2* + H*, with no saddle by assumption", "values": "as above"}, {"step": "SiH2I2* → SiH2I* + I*", "rev-vdW-DF2": [-0.47, 0.1, 11.1, 11.3, 11.4], "r²SCAN+rVV10": [-0.58, 0.14, 10.7, 11.0, 11.2], "optB88-vdW": [-0.39, 0.09, 11.2, 11.4, 11.5], "RPBE": [-0.49, 0.12, 10.9, 11.1, 11.3], "bonds_at_the_saddle": "I–Si 3.36 Å", "log10_prefactor": 12.2}, {"step": "SiH2I2* → SiHI2* + H*", "rev-vdW-DF2": [-0.23, 0.61, 6.7, 7.8, 8.6], "r²SCAN+rVV10": [-0.28, 0.73, 5.3, 6.7, 7.6], "optB88-vdW": [-0.1, 0.56, 7.2, 8.2, 8.9], "RPBE": [-0.15, 0.61, 6.6, 7.7, 8.5], "bonds_at_the_saddle": "Si–H 2.95 Å", "log10_prefactor": 13.1}, {"step": "SiH2I2* → SiH2I2(g)", "rev-vdW-DF2": [2.5, 2.5, -9.2, -4.6, -1.5], "r²SCAN+rVV10": [2.73, 2.73, -11.6, -6.7, -3.2], "optB88-vdW": [2.39, 2.39, -8.0, -3.7, -0.7], "RPBE": [1.22, 1.22, 4.5, 6.6, 8.1], "log10_prefactor": 17.3}]}, "the_precursor_alone": {"about": "One dose and purge of the precursor on the clean face at 400 °C, in rev-vdW-DF2's simulation.", "gases_given_off_less_taken_up_per_nm2": {"[CoCl2]2(g)": -6.5, "SiCl4(g)": 6.0, "CoCl2(g)": -5.8, "Cl2(g)": 1.6, "SiCl2(g)": 1.5}, "left_on_each_nm2": {"CoCl2*": 3.7, "Co*": 0.12, "Cl*": 0.12}, "doubt": "For its gases to leave at 400 °C, the model's crowding has to weaken their binding: Cl2's by at least 1.8 eV. On a real face they may stay, or react in another way.", "one_of_its_routes": "[CoCl2]2(g) → 2 CoCl2*", "steps": [{"step": "[CoCl2]2(g) → 2 CoCl2*", "values": "as above"}]}, "by_thermodynamics": {"about": "Each reactant's most favourable overall reaction by itself or with the film, whatever its rate, among the calculated solids and this network's gases, by rev-vdW-DF2's free energy at 300 °C.", "CoCl2": {"reaction": "4 CoSi(s) + [CoCl2]2(g) → 3 Co2Si(s) + SiCl4(g)", "electronic energy, and free energy at 200, 300 and 400 °C with each gas at 1 bar, in eV": {"rev-vdW-DF2": [-3.64, -3.27, -3.19, -3.11], "r²SCAN+rVV10": [-2.62, -2.24, -2.16, -2.09], "optB88-vdW": [-3.65, -3.27, -3.19, -3.12], "RPBE": [-2.72, -2.35, -2.27, -2.19]}, "agreement": "The functionals agree on the sign at 300 °C, where they differ by up to 1.03 eV, or 38% of its mean size."}, "SiH2I2": {"reaction": "1/2 CoSi(s) + SiH2I2(g) → 1/2 CoSi2(s) + 1/2 SiI4(g) + H2(g)", "electronic energy, and free energy at 200, 300 and 400 °C with each gas at 1 bar, in eV": {"rev-vdW-DF2": [-0.2, -0.38, -0.41, -0.44], "r²SCAN+rVV10": [-0.19, -0.37, -0.4, -0.43], "optB88-vdW": [-0.16, -0.34, -0.37, -0.41], "RPBE": [-0.01, -0.19, -0.22, -0.25]}, "agreement": "The functionals agree on the sign at 300 °C, where they differ by up to 0.19 eV, or 54% of its mean size."}}, "decomposition_in_the_gas": {"method": "Single points in Gaussian bases in our DFT code, on PBE0-D3(BJ) structures, for the single steps that a search with the learned potential OrbMol-v2 found likeliest. Saddles have transition-state theory's rates, and bonds that break without one a ceiling, from rejoining at every collision. The rates are for 10 Pa of the vapour in 100 Pa of N2, and are forward ones alone, so less is lost where the products rejoin. Surfaces, chains and routes of several steps aren't counted, and can be far faster. Against 5 measured rates of silanes' and aluminium alkyls' eliminations at high pressure, the rates were off by a mean factor of 18.1 in ωB97M-V, 19.8 in PBE0-D3(BJ) and 86.0 in r²SCAN-D4. As free-energy barriers, in ωB97M-V, 8 differences between them of over 0.2 eV (0.68 on average) were 29% off, and 100% had the right sign. So ωB97M-V missed our pass mark (tenfold, with differences under 50% off and 85% right in sign). No transition metal's rate was checked, nor the slowing at low pressure. These rates aren't in the simulation.", "CoCl2": {"fastest_at_400_°C": "CoCl2 → CoCl + Cl", "doubts": ["The splitting of Co2Cl4 isn't counted as decomposition. In ωB97M-V, under 0.1% of the formula units in 10 Pa are single CoCl2 at 100 °C, and 99.2% at 400 °C. The total lacks their reactions with each other, and the oligomers' own channels."], "log10 of a ceiling on the calculated channels' forward rate per second at 200, 300 and 400 °C": {"ωB97M-V": [-34.8, -26.1, -20.5], "PBE0-D3(BJ)": [-35.9, -26.8, -21.1], "r²SCAN-D4": [-36.8, -27.6, -21.7], "ωB97M(2)": [-34.3, -25.6, -20.1], "CCSD(T)": [-36.7, -27.6, -21.9]}}, "SiH2I2": {"fastest_at_400_°C": "SiH2I2 → SiHI + HI", "log10 of the calculated channels' forward rate per second at 200, 300 and 400 °C": {"ωB97M-V": [-13.2, -8.7, -5.7], "PBE0-D3(BJ)": [-14.2, -9.5, -6.2], "r²SCAN-D4": [-14.1, -9.3, -6.1], "ωB97M(2)": [-13.8, -9.3, -6.1], "CCSD(T)": [-13.5, -9.0, -5.8]}}}}, "simulated_growth": {"about": "Simulated every 25 °C. Growth is the metal's atoms a nm² in the last cycle, and counts from 0.15. It's unlimited, as in chemical vapour deposition, if it's over 30 or if a dose of the precursor by itself still deposits over a quarter as much after 200 to 1,900 s of it, on the shared steps, which lack any traps or routes that this cycle's add. That deposit may then still be changing, by tenfold or more. What one reactant deposits otherwise is named at about that share, and etching is a net loss of the metal. Such rates assume an endless supply of gas. Self-limited growth needn't be saturated, since the cycle may clear the residues that stop a reactant by itself. A window is where growth is self-limited, the metal's share of the deposit is within 9 at.% of the film's, the precursor doesn't go on depositing with its residues, and no foreign solid is named. One is named only if it's favoured at the end of every dose (in unlimited growth, of the precursor's), among the elements and the incomplete set of compounds, nearly all binary, that were calculated. The face also has to hold over one atom a nm² of each of its foreign elements, even if only in whole ligands, so a solid may be favoured within a window too. Of several, the one that gains most for each of its atoms is named, though another may be more stable. Where the cycles swing, and no solid passes that test in all of them, one that passes it in over half of them is named. Wherever growth passed those tests as self-limited, up to five cycles were also run with the precursor's dose 100 times as long, and likewise with that of any co-reactant with Al or Zn. The precursor's part of a deposit is its metal, and that co-reactant's is all the rest. Unless that part was then under 4.5 atoms a nm², or under 7.5 times the usual growth, whole runs followed with the dose 10 and 100 times as long, and one that swings gives its mean. A rise from one length to the next is steep if each usual dose's length adds over 0.15 atoms a nm², and over a quarter of the usual growth. Growth doesn't count as self-limited where that part passes 45 atoms a nm² (80 for the precursor on a metal, with a co-reactant of Si or B, or with one of Al or Zn where the precursor alone deposits under 0.15) with or after a steep rise, even if it then levels off. Where the hundredfold dose gave under 45, but over 13.5 and over 22.5 times the usual growth, a dose 1,000 times as long was run too, which counts only if its own rise is steep. All those runs start from the clean face, which a longer dose can poison sooner, so a rise can be missed. The amounts are given up to 400 °C, and not for the further runs. All four functionals put every checked deposition from a halide, a carbonyl or RuO4 too far uphill, by about half of its enthalpy's mean size, so a lack of growth, or etching, may be false even where they agree.", "doubt": "For this halide the functionals may err downhill. rev-vdW-DF2's enthalpy of 1/2 [CoCl2]2(g) → Co(s) + Cl2(g) at 25 °C is 0.99 eV, 40% under ωB97M-V's 1.66 (which uses the metal's measured sublimation), and optB88-vdW's is near it. So their growth, above all by the precursor alone, may be false or begin too cold. Any metal from the precursor by itself grows at this compound face's rates, though it would soon cover the face, so such growth may be false. In rev-vdW-DF2 CoCl2's dose is over 10,000 times its vapour pressure at 50 to 225 °C, so it would probably just condense there. The model doesn't let it, so any growth there may be false. At 150 °C in rev-vdW-DF2; 100 °C in optB88-vdW the cycles don't settle, but swing, and their mean is given. Such swings need the model's uniform layer, and may not be real. Whether the film grows up to 400 °C in rev-vdW-DF2 is reversed if a metal atom can join or leave the film with one halogen, as at a kink. In rev-vdW-DF2 at 225 to 400 °C a dose converts or removes nearly all of the main solid in the one layer within reach, so with a deeper reach it might go on.", "rev-vdW-DF2": {"outcomes": {"50 to 100 °C": "no growth of CoSi", "125 to 200 °C": "self-limited growth, off the film's composition", "225 to 325 °C": "self-limited growth, off the film's composition; a dose converts or removes nearly all of the main solid within reach, so the amounts may depend on that assumed depth", "350 to 650 °C": "unlimited growth, off the film's composition; a dose converts or removes nearly all of the main solid within reach, so the amounts may depend on that assumed depth"}, "°C": [100, 150, 200, 250, 300, 350, 400], "Co in a cycle": [0.046, 1.6, 9.4, 14, 19, 33, 39], "Si in a cycle": [0.092, 3.2, 19, 28, 38, 67, 78], "Co from the precursor alone": [0, 0.017, 0, 0.021, 0.18, 2.0], "where_the_layer_swings_from_cycle_to_cycle_so_that_the_last_ones'_mean_is_given": "150 °C", "at_100_°C_where_the_cycles_give_no_growth": {"left_on_each_nm2": {"Si*": 14, "CoCl2*": 4.3, "SiCl*": 0.36}, "most_limiting_step": "CoCl* → Co* + Cl*, in the dose and purge of SiH2I2. Its barrier on the bare face is 0.80 eV. Made ten times faster both ways, it raises the growth a few cycles later from 0.046 to 0.81, the most of 19 tried that pile up no residue. Over the last 20 of 200 more cycles the mean growth is 0.81 with that haste, and 0.046 without. It makes a bare adatom, which real growth may not need."}}, "r²SCAN+rVV10": {"°C": [100, 150, 200, 250, 300, 350, 400], "Co in a cycle": [0, 14], "Si in a cycle": [0, 28], "Co from the precursor alone": [0, 0, 0.018, 0, 0.0068, 0], "atoms a nm² in a cycle with longer doses of CoCl2": {"200 °C": {"times as long": [1, 10, 100], "Co": [0.52, 5.3], "Si": [1.0, 10]}, "225 °C": {"times as long": [1, 10, 100], "Co": [0.64, 5.3, 5.7], "Si": [1.3]}}, "at_175_°C_where_the_cycles_give_no_growth": {"left_on_each_nm2": {"Si*": 14, "CoCl2*": 3.9}, "most_limiting_step": "CoCl* → Co* + Cl*, in the dose and purge of SiH2I2. Its barrier on the bare face is 0.92 eV. Made ten times faster both ways, it raises the growth a few cycles later from 0.047 to 0.17, the most of 19 tried that pile up no residue. Over the last 20 of 200 more cycles the mean growth is 0.17 with that haste, and 0.047 without. It makes a bare adatom, which real growth may not need."}}, "optB88-vdW": {"outcomes": {"50 to 200 °C": "self-limited growth, off the film's composition", "225 to 325 °C": "self-limited growth, off the film's composition; a dose converts or removes nearly all of the main solid within reach, so the amounts may depend on that assumed depth", "350 to 650 °C": "unlimited growth, off the film's composition; a dose converts or removes nearly all of the main solid within reach, so the amounts may depend on that assumed depth"}, "°C": [100, 150, 200, 250, 300, 350, 400], "Co in a cycle": [2.1, 6.3, 14, 21, 32, 32], "Si in a cycle": [4.2, 12, 21, 29, 41, 64, 65], "Co from the precursor alone": [0, 0.021, 0.009, 0.03, 0.013, 0.12, 0.81], "where_the_layer_swings_from_cycle_to_cycle_so_that_the_last_ones'_mean_is_given": "100 °C"}, "RPBE": {"outcomes": {"50 to 75 °C": "self-limited growth, off the film's composition", "100 to 650 °C": "self-limited growth, off the film's composition; a dose converts or removes nearly all of the main solid within reach, so the amounts may depend on that assumed depth"}, "°C": [100, 150, 200, 250, 300, 350, 400], "Co in a cycle": [12, 14, 22, 25, 25, 23], "Si in a cycle": [24, 27, 36, 45, 49, 50, 46], "Co from the precursor alone": [0.011, 0, 0.0069, 0.024, 0, 0, 0], "atoms a nm² in a cycle with longer doses of CoCl2": {"50 °C": {"times as long": [1, 10, 100], "Co": [0.75, 2.9, 5.9], "Si": [1.5, 5.8, 12]}}}, "rev-vdW-DF2, if every adsorbate crowds every other": {"50 to 175 °C": "no growth of CoSi", "200 to 250 °C": "self-limited growth, off the film's composition", "275 to 400 °C": "self-limited growth, off the film's composition; a dose converts or removes nearly all of the main solid within reach, so the amounts may depend on that assumed depth", "425 °C": "growth, off the film's composition; a dose converts or removes nearly all of the main solid within reach, so the amounts may depend on that assumed depth; the deposit rises steeply with a longer dose of CoCl2, to several layers", "450 to 650 °C": "unlimited growth, off the film's composition; a dose converts or removes nearly all of the main solid within reach, so the amounts may depend on that assumed depth"}, "rev-vdW-DF2, if a metal atom can join or leave the film with one halogen, as at a kink": {"75 to 250 °C": "self-limited growth, off the film's composition; a dose converts or removes nearly all of the main solid within reach, so the amounts may depend on that assumed depth", "275 °C": "unlimited growth, off the film's composition, with solid CoCl2 favoured; a dose converts or removes nearly all of the main solid within reach, so the amounts may depend on that assumed depth", "300 to 650 °C": "unlimited growth, off the film's composition; a dose converts or removes nearly all of the main solid within reach, so the amounts may depend on that assumed depth"}}, "one_simulated_cycle": {"about": "Cycle 6 of rev-vdW-DF2's simulation at 225 °C, on each nm². Only the largest amounts are given.", "doses": [{"dose": "CoCl2", "gases_given_off_less_taken_up": {"[CoCl2]2(g)": -6.9, "SiCl2(g)": 6.5, "CoCl2(g)": 0.12, "SiCl4(g)": 0.019}, "left_after_its_purge": {"CoCl2*": 3.9, "SiCl3*": 3.3}, "change_in_solids": {"CoSi(s)": 15, "CoSi2(s)": -5.0, "Co2Si(s)": 0.12}}, {"dose": "SiH2I2", "gases_given_off_less_taken_up": {"SiH2I2(g)": -26000, "H2(g)": 26000, "SiI2(g)": 26000, "SiI4(g)": 36, "SiHCl3(g)": 3.3, "SiClI3(g)": 1.8, "SiCl2(g)": 1.2}, "left_after_its_purge": {"Si*": 14, "Cl*": 3.3}, "change_in_solids": {"CoSi2(s)": 19, "CoSi(s)": -15, "Co2Si(s)": -0.12}}]}, "simulated_window_up_to_400_°C": {"rev-vdW-DF2": "none", "r²SCAN+rVV10": "none", "optB88-vdW": "none", "RPBE": "none", "agreement": "No functional has one.", "rev-vdW-DF2, if every adsorbate crowds every other": "none", "rev-vdW-DF2, if a metal atom can join or leave the film with one halogen, as at a kink": "50 °C", "self-limited growth, without the window's other conditions": {"rev-vdW-DF2": "125 to 325 °C", "r²SCAN+rVV10": "200 to 400 °C", "optB88-vdW": "50 to 325 °C", "RPBE": "50 to 400 °C"}}}